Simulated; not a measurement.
{"step": "SiCl3CH3* → CH3* + SiCl3*", "face": "C54-TiSi₂(131)", "about": "Part of a network of reactions for the thermal atomic layer deposition of TiSi2 on itself. The slab was cut from the crystal at rev-vdW-DF2's lattice (a = 4.805, b = 8.267, c = 8.541 Å), and is 7.5 Å thick, with its lowest 50% of atoms held and Si and Ti outermost. In rev-vdW-DF2 its surface energy is 10% above that of the lowest face that was tried, (111), at chemical potentials midway between those of the film's equilibria with its two neighbouring solids. In rev-vdW-DF2's tests of this slab with Cl, CO and an adatom, a finer k-mesh than the energies' moved an energy of adsorption by up to 0.01 eV (0.8%), a wider cell (where the site was the same) by 0.008 eV (0.5%), and more held layers by 0.01 eV (0.7%), where the percentages are of those energies' mean size. By rev-vdW-DF2's static energies this ending would take up more Si even at the film's Si-poor limit, so a lone fragment here binds to a face that would probably be partly covered. The film is taken to be this form of the crystal, though it may grow in another, or be amorphous.", "method": "Plane-wave PAW DFT in our DFT code. rev-vdW-DF2 made the structures and vibrations, from starts that learned potentials proposed, and r²SCAN+rVV10, optB88-vdW and RPBE are single points on those structures. optB88-vdW is close kin to rev-vdW-DF2, so their agreement shows little, and RPBE has no dispersion, so it binds large fragments too weakly. A star marks what is adsorbed. Each fragment is alone in its cell on a clean face, where a film that grows is crowded and rough. Energies are electronic, with no zero-point energy unless they say so. The slab is Ti24Si48, with its lowest 36 atoms held, in a cell of 1.11 nm² by 27.5 Å, with a dipole correction. Its k-mesh is 2×2 shifted for structures and 3×3 shifted for energies, which are extrapolated from a Gaussian smearing of 0.2 eV. Each energy had a search for lower electronic states. rev-vdW-DF2's also tested for a magnet, and the other methods have spin only where it found one. Wavenumbers are with the slab held still, so by the reduced mass the stretch of a bond to one of its atoms is too low, by up to about half where that atom is much the lighter. Reactants and products are each at their lowest found, and apart, from runs that aren't among those timed here. For a metal complex that any cycle doses, a whole silane, H2, O2, O3 and N2O, that is only among the forms in which it lands from the gas. Free molecules and solids were relaxed in rev-vdW-DF2 too, in cells and meshes of their own, and each method has one cutoff for them and the slab. Atoms count as bonded within 1.22 times the sum of their covalent radii plus 0.1 Å, and hollows of different stacking aren't told apart.", "search": "The learned potential PET-MAD began 36 scans and 80 guesses with the bonds half made, and refined the lowest. Another learned potential climbed from 32 copies of the lowest tops. DFT tried 1 of the lowest paths, and a lower one may exist. Moves between sites and conformers are taken to be faster than the step. One calculator jumped between all these structures, which is the likely cause of any warning on its trajectory's energy.", "known_errors": ["Against 15 barriers of small molecules on Ru, Rh, Ir and NiAl, derived from measurements (three are those of functionals that match molecular beams, one of them RPBE), the mean absolute error was 0.41 eV (46% of the mean size) in rev-vdW-DF2, 0.50 (55%) in r²SCAN+rVV10, 0.35 (39%) in optB88-vdW and 0.16 (18%) in RPBE. On average rev-vdW-DF2 put the 7 from the gas 0.56 eV (77%) too low, the 5 splittings on the surface 0.29 eV (31%) too low and the 3 recombinations 0.28 eV (22%) too high. In rev-vdW-DF2, 29 differences between them of over 0.2 eV (0.87 on average) were 58% off, and 86% had the right sign. So rev-vdW-DF2 missed our pass mark (0.2 eV and 25%, with differences under 50% off and 85% right in sign). RPBE met it. Trends between faces are barely tested. No measured case had a halogen, a precursor or a large ligand, or was on Mo or a silicide.", "A random 162 steps were searched again on PET-MAD alone, about three times as hard and from another seed. In rev-vdW-DF2 its top was over 0.1 eV lower (about 14% of a typical barrier) in 24, and that much higher in 11. Only 10 of the lower ones were converged saddles that lead to the products, and those were at most 0.5 eV lower.", "As a test of the program alone, VASP made r²SCAN+rVV10 single points on the same structures for 1099 steps of smaller fragments without spin. Its barriers differed from our DFT code's by a mean 0.004 eV (0.6% of their mean size), and by at most 0.03."], "outcome": "On the lowest proposed path DFT couldn't converge this step's saddle, so the barrier is only an estimate, which may be too high or too low. The top is no stationary point: DFT relaxed it with its reacting coordinates held where PET-MAD's path was highest, and with springs on any other bond within the adsorbate that was about to part. Its distances from the slab were held too, as a first relaxation slid away from that point or was otherwise unsound. ", "reaction_energy_eV": {"rev-vdW-DF2": -1.02, "r²SCAN+rVV10": -0.9, "optB88-vdW": -0.93, "RPBE": -0.62, "range": "0.40 eV, 46% of their mean size (0.12 eV without RPBE)", "signs": "agree"}, "in_rev-vdW-DF2": {"apart": {"SiCl3CH3*": "Cl to 1 Ti (×2)", "CH3*": "C to 1 Si", "SiCl3*": "Cl to 1 Ti (×2); Si to 1 Si and 2 Ti"}, "at_the_top": {"bonds_to_the_slab_Å": {"Cl6–Ti(s)": [2.55], "Cl8–Ti(s)": [2.55]}, "own_bonds_Å": {"C1–H2": 1.1, "C1–H3": 1.11, "C1–H4": 1.09, "C1–Si5": 1.92, "Si5–Cl6": 2.13, "Si5–Cl7": 2.07, "Si5–Cl8": 2.13}, "bader_charge_e": -0.19, "bader_charges_e": {"C1": -0.71, "H2": -0.0, "H3": 0.05, "H4": 0.06, "Si5": 2.62, "Cl6": -0.74, "Cl7": -0.72, "Cl8": -0.74}, "work_function_eV": {"clean": 4.38, "with_it": 4.07}, "d_band_centre_of_the_bonded_atoms_when_clean_eV": 0.95, "largest_move_of_a_slab_atom_Å": 0.13, "wavenumbers_cm-1": "50i 39 47 66 77 113 139 173 222 229 265 325 365 458 486 620 715 767 1159 1333 1399 2870 2934 3036", "structure_Å": "C1 0.00 0.00 2.41; H2 0.72 0.39 1.67; H3 0.57 -0.11 3.35; H4 -0.43 -0.97 2.15; Si5 -1.33 1.33 2.81; Cl6 -3.38 0.96 2.40; Cl7 -1.50 1.39 4.87; Cl8 -0.52 3.27 2.48; Ti(s) -3.66 0.15 -0.01; Ti(s) -0.02 3.38 -0.01"}}, "notes": ["SiCl3CH3* is taken as it lands from the gas, with no full bond from its Si to the slab. A form with one may be much lower, and may be the one in which it lands on another face.", "Past the top further bonds part, to give CH3* + SiCl* + 2 Cl*, so the path doesn't end at the equation's products, and any backward rate follows only from detailed balance."], "run_times": ["a search for a fragment's poses with the learned potential PET-MAD (80 atoms): 649 s on 16 vCPUs (AMD EPYC).", "a search for a step's saddles with the learned potential PET-MAD (80 atoms): 3,146 s on 16 vCPUs (Intel Xeon).", "rev-vdW-DF2 search for a saddle and its ends in our DFT code, with the learned potential PET-MAD choosing the steps (80 atoms): 3,457 s on 16 vCPUs (AMD EPYC).", "rev-vdW-DF2 relaxation of a slab in our DFT code (72 atoms): 31 s on 16 vCPUs (AMD EPYC).", "rev-vdW-DF2 single point on a slab in our DFT code, with a search for lower electronic states, 3 runs (72 to 80 atoms): 82 to 1,055 s each on 16 vCPUs (Intel Xeon).", "r²SCAN+rVV10 single point on a slab in our DFT code, with a search for lower electronic states, 2 runs (72 to 80 atoms): 163 to 293 s each on 16 vCPUs (AMD EPYC, Intel Xeon).", "optB88-vdW single point on a slab in our DFT code, with a search for lower electronic states, 2 runs (72 to 80 atoms): 39 to 59 s each on 16 vCPUs (AMD EPYC, Intel Xeon).", "RPBE single point on a slab in our DFT code, with a search for lower electronic states, 2 runs (72 to 80 atoms): 30 to 40 s each on 16 vCPUs (AMD EPYC).", "searches for saddles and their ends with a learned potential, and not DFT (80 atoms): 16 s on one shared H100.", "rev-vdW-DF2 relaxation of a held top in our DFT code, with the learned potential PET-MAD choosing the steps (80 atoms): 66 s on 16 vCPUs (AMD EPYC).", "rev-vdW-DF2 force constants of an adsorbate by finite differences in our DFT code, 2 runs (80 atoms): 346 to 509 s each on 16 vCPUs (AMD EPYC)."]}